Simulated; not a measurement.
{"formula": "P4S5", "space_group": "P2_1", "property": "spin–orbit splittings at the band edges", "method": {"name": "r²SCAN with spin–orbit coupling", "program": "dft", "known_error": "In our tests on 11 semiconductors with no atom heavier than tellurium, r²SCAN's split-off energies were typically 5% under the measured ones (in Carrier and Wei, arXiv:cond-mat/0403409), while its gaps are usually too narrow, and its spin splittings have had only one test against measurement (Sakano et al., arXiv:1205.3005)."}, "notes": ["The bands, and so the gap, were made self-consistent with spin–orbit coupling, with no atom moved.", "Coordinates of k are in the reciprocal axes of the conventional cell.", "The remaining notes are on the crystal's structure and ground state.", "In a crystal of molecules, the gap in r²SCAN+rVV10 was typically 35 to 45% narrower than by G₀W₀ in our tests."], "structure": {"cell": {"a": 6.353, "b": 10.89, "c": 6.65, "beta": 111.35}, "sites": [["P", "2a", 0.0244, 0, 0.4504], ["P", "2a", 0.0423, 0.8927, 0.0006], ["P", "2a", 0.1827, 0.262, 0.9022], ["P", "2a", 0.2563, 0.5184, 0.0784], ["S", "2a", 0.1304, 0.3246, 0.5843], ["S", "2a", 0.2221, 0.6074, 0.7878], ["S", "2a", 0.2561, 0.9684, 0.2877], ["S", "2a", 0.3522, 0.6398, 0.3081], ["S", "2a", 0.4659, 0.3639, 0.127]], "relaxed_in": "r²SCAN+rVV10", "starting_structure": "a calculated one from the Materials Project"}, "values": {"r²SCAN_gap_without_the_coupling_eV": 2.53, "r²SCAN_gap_with_the_coupling_eV": 2.51, "valence_top_at": "near k = (0.52, 0.02, −0.15)", "conduction_bottom_at": "near k = (0.15, 0.02, 0)", "valence_spin_splitting_meV": 26, "conduction_spin_splitting_meV": 11}, "ground_state": {"method": "r²SCAN+rVV10", "program": "dft", "energy_above_hull_meV_per_atom": 8, "magnetic_order": "none"}, "notes_on_the_results": {"notes": ["Without the coupling, neither edge is a threefold level that lies clear of the other bands, so no split-off energy is given.", "Spins at the valence edge: the band's two branches lie 26 meV apart. The edge lies 0.142 Å⁻¹ from the zone-boundary point k = (0.5, 0, 0), where time reversal makes them meet, and 55 meV higher than the band there. That is more than the splitting, so the edge has been moved by something else, and no linear coefficient describes it. Close to that point the band's branches part by 2αk, with α of 0.59 eV Å roughly along [0 0 1] and next to nothing across it, which doesn't count as the edge's.", "Spins at the conduction edge: the band's two branches lie 11 meV apart. The edge lies 0.155 Å⁻¹ from Γ, where time reversal makes them meet, and 66 meV lower than the band there. That is more than the splitting, so the edge has been moved by something else, and no linear coefficient describes it. Close to Γ the band's branches part by 2αk, with α of 0.41 eV Å roughly along [2 0 1] and next to nothing across it, which doesn't count as the edge's."]}, "run_times": {"this_property": ["r²SCAN single point, 2 runs (18 atoms): 17 s (24 k-points) and 32 s (90 k-points) on 4 vCPUs (Intel Xeon).", "r²SCAN single point with band energies, 3 runs (18 atoms, 24 k-points): from 27 s (bands at 38 k-points) to 63 s (bands at 88 k-points) on 4 vCPUs (Intel Xeon), summing to 2.4 min.", "r²SCAN+SOC single point with band energies (18 atoms, 24 k-points, with a search for the band edges over many further k-points): 68 s on 16 vCPUs (AMD EPYC).", "Together these used 31 vCPU-minutes."]}}